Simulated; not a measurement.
{"formula": "Y3NiAlS7", "space_group": "P6_3", "property": "lattice thermal conductivity", "of": {"temperature_K": 300}, "method": {"name": "the phonons' Boltzmann equation with three-phonon, four-phonon and isotope scattering but none by spins, and wave-like tunnelling between branches, on forces from r²SCAN", "program": "The DFT code, phono3py 4.13 and FourPhonon 1.3, with our own scripts for the force constants", "known_error": "In our test of r²SCAN near 300 K on 44 crystals that are bonded in three dimensions, it lay typically 13% above single crystals' measured values and 50% above polycrystals', and one in ten was off by a factor of 2. None of those was a metal or a magnet, or held hydrogen."}, "notes": ["The crystal is taken as perfectly ordered, and any mixing of its elements on one kind of site, as in a solid solution, would usually lower the conductivity, and greatly if their masses differ widely.", "The conductivity is a mean over directions, for the perfect lattice as it is at 0 K, whether or not that survives to this temperature.", "The force constants were fitted to the forces in 58 randomly displaced supercells, with Born charges found by perturbation theory with PBEsol+U, on the crystal as relaxed in that, with a U of 6.2 eV on Ni.", "The forces are those of the antiferromagnetic state that was calculated, at 0 K. Heat that the spins carry is left out, and so is their scattering of phonons. That scattering would lower the lattice's part, above all where the spins are disordered. In our test at 300 K, MnF₂, MnO and MnTe, and NiO and Fe₂O₃ with a U, came out at 0.7 to 1.4 times their measured conductivities, but Cr₂O₃ at 3.4 times.", "The strongest bonds set the cubic forces' share, which says little of a loosely held atom.", "The carriers' medians are weighted by the heat that each mode carries, and that of the free path needn't be the product of the other two. These medians follow whichever modes still carry the heat, so more scattering can raise them.", "Branches are counted from the lowest at each wavevector.", "The phonons' mesh has 225 wavevectors, and a listed mode's share of the heat is that of all its equivalent wavevectors together. The modes nearest Γ also stand for the longer waves that the mesh misses, so their shares, and those of the lowest frequencies, depend on the mesh.", "Tunnelling between branches is in the conductivity, and is left out of the shares of the heat and of the medians.", "The grains' walls are taken to scatter every phonon. The values by axis within one grain have the bulk crystal's tunnelling.", "An element's sites are numbered in the order in which the structure lists them.", "The heat capacity and the diffusivity too are the vibrations' alone.", "Wavevectors q are in the reciprocal axes of the conventional cell.", "The remaining notes are on the crystal's structure and ground state.", "r²SCAN can choose the wrong magnetic order, or give one to a crystal that really has none."], "caution": "The crystal's structure or ground state is in some doubt; see the notes after the results.", "structure": {"cell": {"a": 9.578, "c": 6.148}, "sites": [["Y", "6c", 0.1545, 0.3769, 0], ["Ni", "2a", 0, 0, 0.3337], ["Al", "2b", "1/3", "2/3", 0.4258], ["S", "2b", "1/3", "2/3", 0.7883], ["S", "6c", 0.0907, 0.5694, 0.2717], ["S", "6c", 0.1003, 0.2314, 0.5945]], "relaxed_in": "r²SCAN", "starting_structure": "a calculated one from the Materials Project"}, "values": {"conductivity_W_per_m_K": 2.0, "conductivity_by_axis_W_per_m_K": {"a": 1.6, "b": 1.6, "c": 2.8}, "isotopically_pure_conductivity_W_per_m_K": 2.0, "conductivity_in_100_nm_grains_W_per_m_K": 1.4, "conductivity_by_axis_within_one_100_nm_grain_W_per_m_K": {"a": 1.2, "b": 1.2, "c": 2.0}, "frequency_below_which_heat_is_carried_in_100_nm_grains_cm-1": {"50%": 50, "90%": 125}, "percent_of_heat_by_the_lowest_three_branches_in_100_nm_grains": 74, "lattice_thermal_diffusivity_mm2_per_s": 1.1, "isochoric_heat_capacity_MJ_per_m3_K": 1.83, "heat_carriers": {"median_free_path_nm": 37, "median_speed_km_per_s": 2.8, "median_lifetime_ps": 10.0, "percent_of_heat_capacity_that_carries_half_the_heat": 0.41}, "frequency_below_which_heat_is_carried_cm-1": {"50%": 43, "90%": 99}, "percent_of_heat_by_frequency_cm-1": {"0 to 40": 36, "40 to 60": 39, "60 to 80": 10, "80 to 100": 5, "100 to 120": 2, "120 to 140": 1, "140 to 160": 2, "over 160": 4}, "percent_of_heat_by_branch": {"1": 29, "2": 26, "3": 26, "4": 4, "5": 1, "6": 1, "7 to 72": 13}, "modes_that_carry_the_most_heat": [{"branch": 3, "at": "q = (1/5, 0, 1/9)", "equivalent_wavevectors": 12, "frequency_cm-1": 53, "speed_km_per_s": 4.5, "lifetime_ps": 9.6, "percent_of_heat": 7.9}, {"branch": 3, "at": "q = (0, 0, 1/9)", "equivalent_wavevectors": 2, "frequency_cm-1": 33, "speed_km_per_s": 5.4, "lifetime_ps": 43, "percent_of_heat": 7.8}, {"branch": 3, "at": "q = (1/5, 0, 0)", "equivalent_wavevectors": 6, "frequency_cm-1": 42, "speed_km_per_s": 4.5, "lifetime_ps": 14, "percent_of_heat": 7.5}, {"branch": 1, "at": "q = (1/5, 0, 1/9)", "equivalent_wavevectors": 12, "frequency_cm-1": 29, "speed_km_per_s": 2.8, "lifetime_ps": 23, "percent_of_heat": 7.2}, {"branch": 2, "at": "q = (1/5, 0, 1/9)", "equivalent_wavevectors": 12, "frequency_cm-1": 31, "speed_km_per_s": 2.9, "lifetime_ps": 15, "percent_of_heat": 5.4}, {"branch": 2, "at": "q = (1/5, 0, 0)", "equivalent_wavevectors": 6, "frequency_cm-1": 26, "speed_km_per_s": 3.1, "lifetime_ps": 21, "percent_of_heat": 5.1}, {"branch": 1, "at": "q = (1/5, 0, 0)", "equivalent_wavevectors": 6, "frequency_cm-1": 25, "speed_km_per_s": 3.0, "lifetime_ps": 22, "percent_of_heat": 4.8}, {"branch": 1, "at": "q = (1/5, 0, 2/9)", "equivalent_wavevectors": 12, "frequency_cm-1": 43, "speed_km_per_s": 2.9, "lifetime_ps": 13, "percent_of_heat": 3.4}], "heat_capacity_weighted_anharmonic_linewidth_percent_of_frequency": 2.0, "cubic_forces_at_classical_thermal_displacements_percent_of_harmonic": 18, "four_phonon_percent_of_heat_carrying_phonons_scattering": 4, "tunnelling_percent_of_conductivity": 13}, "ground_state": {"method": "r²SCAN", "program": "dft", "energy_above_hull_meV_per_atom": 4, "magnetic_order": "antiferromagnetic"}, "notes_on_the_results": {"notes": ["The conductivity would be 4% higher without four-phonon scattering, and unchanged in the relaxation-time approximation.", "Our own correction for the longest sound waves, which phono3py's mesh samples poorly, gives 17% of the conductivity.", "Tunnelling isn't calculated again for the mean values without four-phonon scattering, with one isotope of each element and in grains, but is held at 0.26 W/(m K).", "By the fitted force constants, the lowest optical mode at Γ is 62 cm⁻¹, moving the atoms mostly perpendicular to c, with 81% of its kinetic energy on Y and 18% on S; and the lowest mode of the waves that double the cell, at M, is 52 cm⁻¹, moving the atoms mostly perpendicular to c, with 66% of its kinetic energy on Y and 29% on S (17% on S2).", "A separate calculation of its harmonic spectrum, by frozen waves, found no imaginary mode at its own wavevectors.", "The remaining notes are on the crystal's structure and ground state.", "Without a U, the gap in r²SCAN of a compound with moments on an open d shell can be several times too narrow."]}, "run_times": {"this_property": ["Drawing of randomly displaced supercells: 2 s on 4 vCPUs (Intel Xeon).", "r²SCAN single point, 62 runs (spin-polarised): from 22 s (72 atoms, 3 k-points) to 3.2 min (120 atoms, 12 k-points) on 16 vCPUs, summing to 60 min.", "PBEsol+U single point (24 atoms, 36 k-points, spin-polarised): 40 s on 4 vCPUs (AMD EPYC).", "PBEsol+U single point (24 atoms, 96 k-points, spin-polarised): 23 s on 16 vCPUs (AMD EPYC).", "PBEsol+U relaxation (24 atoms, 36 k-points, spin-polarised, 7 steps): 27 s on 16 vCPUs (AMD EPYC).", "PBEsol+U single point with band energies, 2 runs (24 atoms, 96 k-points, spin-polarised): 32 s (bands at 41 k-points) and 51 s (bands at 60 k-points) on 16 vCPUs (AMD EPYC).", "PBEsol+U DFPT permittivity and Born charges with their ground state (24 atoms, 45 k-points, 288-point k-mesh for the field's response in a reduced basis, spin-polarised): 10 min on 32 vCPUs (AMD EPYC).", "phono3py and FourPhonon, phonon Boltzmann transport with three-phonon scattering and randomly sampled four-phonon processes, after a fit of force constants to given forces (24 atoms, 225 three-phonon q-points): 3.7 min on 16 vCPUs (Intel Xeon).", "Together these used 23 vCPU-hours."]}}